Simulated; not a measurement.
{"formula": "TlHgCrF6", "space_group": "P312", "property": "magnetic ground state among collinear orders", "method": {"name": "r²SCAN+U (U = 1 eV on Cr)", "program": "dft", "known_error": "On oxides and halides with a U in our tests, it told rightly whether a magnet has a net moment or is an antiferromagnet in 158 of 184, missed measured ordered moments by 0.3 μB on average, and gave an order to 10 of 11 that really have none. Its competing phases and elements may have used any of our builds. Put on one zero, their energies agreed within 0.13 meV per atom in nine of ten, but about one magnetic run in fifty ended in another state."}, "notes": ["The moments are spins alone, and a site's is that within a sphere whose radius is about 0.4 of its atom's shortest bond.", "The values with spin–orbit coupling rest on a further run, with no atom moved and the spins started along c. All the others leave it out.", "In our tests on five chlorides and bromides, the gap in r²SCAN with a U was up to 1.5 eV too narrow. We have tested no fluoride, whose gap may be several eV too narrow."], "caution": "Some of these results are doubtful; see the notes after them.", "structure": {"cell": {"a": 5.76, "c": 5.63}, "sites": [["Tl", "1a", 0, 0, 0], ["Hg", "1d", "1/3", "2/3", 0.5], ["Cr", "1f", "2/3", "1/3", 0.5], ["F", "6l", 0.3986, 0.0509, 0.3087]], "relaxed_in": "r²SCAN+U (U = 1 eV on Cr)", "starting_structure": "a calculated one from the Alexandria database"}, "values": {"magnetic_order": "antiferromagnetic", "kind_of_order_is_decided_in_this_method": true, "net_moment_μB_per_formula_unit": 0.0, "site_moments_μB": {"Cr": [2.41, -2.41]}, "with_spin_orbit": {"sizes_of_spin_moments_μB": {"Cr": 2.41}}, "without_it_on_the_same_k_points": {"sizes_of_spin_moments_μB": {"Cr": 2.41}}, "list_of_orders": [{"order": "the ground state's order (spins opposed in all of the Cr–Cr pairs at 5.63 Å and 2/3 at 5.76 Å)", "energy_meV_per_magnetic_atom": -1.4}, {"order": "spins opposed in none of the Cr–Cr pairs at 5.63 Å and 2/3 at 5.76 Å", "energy_meV_per_magnetic_atom": -1.4}, {"order": "parallel spins", "energy_meV_per_magnetic_atom": 0}, {"order": "spins opposed in all of the Cr–Cr pairs at 5.63 Å and none at 5.76 Å", "energy_meV_per_magnetic_atom": 0.1}]}, "ground_state": {"method": "r²SCAN+U", "program": "dft", "energy_above_hull_meV_per_atom": 35}, "notes_on_the_results": {"notes": ["By their coarse meshes of k-points, the list's energies can be several meV off.", "Spins are opposed in all of the Cr–Cr pairs at 5.63 Å and in 2/3 at 5.76 Å. The spins form alternating (101) layers, 3.7 Å apart.", "This is the lowest state found from five collinear starts. The list's distances and energies, per Cr, are from rougher runs with fewer k-points, on the structure relaxed from parallel spins. With the full k-points, and relaxed only where that promised a gain, this state lies 1.4 meV per Cr below parallel spins. Relaxing this order promised next to no gain, so its structure is the one to which the parallel start relaxed. The list leaves out the state without moments, which lies at +3458."]}}